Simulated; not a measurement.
{"formula": "Gd3Al2", "space_group": "P4_2/mnm", "property": "magnetic ground state among collinear orders", "method": {"name": "r²SCAN", "program": "dft", "known_error": "On compounds whose moments are Gd's in our tests, it told rightly whether a magnet has a net moment or is an antiferromagnet in 74 of 88, and gave a net moment to 14 of the 68 antiferromagnets. Its competing phases and elements may have used one too. Put on one zero, their energies agreed within 0.13 meV per atom in nine of ten, but about one magnetic run in fifty ended in another state."}, "notes": ["The moments are spins alone, and a site's is that within a sphere whose radius is about 0.4 of its atom's shortest bond.", "A label such as Gd1 counts that element's sites, in the structure's order.", "The polarisation is averaged over about 0.1 eV.", "r²SCAN can choose the wrong magnetic order in a metal."], "caution": "Some of these results are doubtful; see the notes after them.", "values": {"magnetic_order": "ferromagnetic", "kind_of_order_is_decided_in_this_method": true, "net_moment_μB_per_formula_unit": 24.76, "magnetisation_T": 2.17, "site_moments_μB": {"Gd1": 7.75, "Gd2": 7.49, "Gd3": 7.44, "Al": -0.05}, "spin_polarisation_at_fermi_level_percent": 29, "list_of_orders": [{"order": "parallel spins", "energy_meV_per_magnetic_atom": 0}, {"order": "spins opposed in none of the Gd2–Gd2 pairs at 3.53 Å, 1/4 of the Gd1–Gd3 pairs at 3.54 Å and 1/4 of the Gd2–Gd3 pairs at 3.85 Å", "energy_meV_per_magnetic_atom": 58}, {"order": "spins opposed in none of the Gd2–Gd2 pairs at 3.53 Å, half of the Gd1–Gd3 pairs at 3.54 Å and half of the Gd2–Gd3 pairs at 3.85 Å", "energy_meV_per_magnetic_atom": 101}, {"order": "spins opposed in all of the Gd2–Gd2 pairs at 3.53 Å, half of the Gd1–Gd3 pairs at 3.54 Å and 3/4 of the Gd2–Gd3 pairs at 3.85 Å", "energy_meV_per_magnetic_atom": 103}]}, "measured": ["Measured on Gd3Al2 (phase not stated): saturation moment per atom 4.29 μB (polycrystal).", "Measured on Gd3Al2 (phase not stated): saturation moment per atom 4.26 μB."], "structure": {"cell": {"a": 8.37, "c": 7.574}, "sites": [["Gd", "4d", 0, 0.5, 0.25], ["Gd", "4f", 0.1493, 0.1493, 0], ["Gd", "4g", 0.2887, 0.7113, 0], ["Al", "8j", 0.3842, 0.3842, 0.1872]], "relaxed_in": "r²SCAN", "starting_structure": "a calculated one from the Open Quantum Materials Database"}, "ground_state": {"method": "r²SCAN", "program": "dft", "energy_above_hull_meV_per_atom": 0}, "notes_on_the_results": {"notes": ["By their coarse meshes of k-points, the list's energies can be several meV off.", "Learned potentials relaxed some other structures of this formula and put them higher, and DFT didn't calculate them, so one may still be lower.", "This is the lowest state found from 24 collinear starts. The list's distances and energies, per Gd, are from rougher runs with fewer k-points, on the structure relaxed from parallel spins. With the two compared states relaxed and with the full k-points, the best other state lies 52 meV per Gd higher. The list leaves out further states, from +103 up."]}}